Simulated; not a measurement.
{"formula": "CsH3Se2O8", "space_group": "P2_1/c", "property": "relaxed structure and formation energy", "method": {"name": "r²SCAN", "program": "dft", "known_error": "On oxides and halides in our tests, it missed measured formation enthalpies by 0.07 eV per atom and volumes by 1% on average. Its competing phases and elements may have used any of our builds. Put on one zero, their energies agreed within 0.13 meV per atom in nine of ten, but about one magnetic run in fifty ended in another state."}, "notes": ["The hull is built from a list of measured and predicted phases of these elements, in the same method. Most of those were relaxed by a learned potential and then loosely by DFT, which in a few left the potential's cell as it was.", "The formation energy leaves out zero-point energy, which matters with so much hydrogen.", "A label such as H1 counts that element's sites, in the structure's order.", "The formation energy is relative to bcc Cs, H₂ molecules, trigonal Se and O₂ molecules.", "The gap in r²SCAN is typically 20 to 30% too narrow, by our tests."], "caution": "Some of these results are doubtful; see the notes after them.", "structure": {"cell": {"a": 7.81, "b": 13.019, "c": 8.411, "beta": 93.86}, "sites": [["Cs", "4e", 0.2251, 0.0567, 0.1666], ["H", "4e", 0.0943, 0.7443, 0.5958], ["H", "4e", 0.3316, 0.5473, 0.1129], ["H", "4e", 0.5321, 0.1512, 0.7473], ["Se", "4e", 0.2526, 0.1109, 0.6809], ["Se", "4e", 0.2448, 0.7032, 0.3181], ["O", "4e", 0.0706, 0.7038, 0.1805], ["O", "4e", 0.1072, 0.0701, 0.7911], ["O", "4e", 0.1639, 0.6576, 0.4768], ["O", "4e", 0.2223, 0.2118, 0.5741], ["O", "4e", 0.3041, 0.0167, 0.548], ["O", "4e", 0.3138, 0.679, 0.8422], ["O", "4e", 0.3903, 0.6287, 0.2489], ["O", "4e", 0.4332, 0.1215, 0.8082]], "relaxed_in": "r²SCAN", "before_relaxation": {"source": "a measured one from the Crystallography Open Database", "space_group": "P2_1/c", "cell": {"a": 7.789, "b": 12.996, "c": 8.382, "beta": 93.53}, "sites": [["Cs", "4e", 0.2254, 0.0585, 0.1643], ["H", "4e", 0.1, 0.748, 0.64], ["H", "4e", 0.34, 0.555, 0.13], ["H", "4e", 0.5, 0.132, 0.77], ["Se", "4e", 0.2487, 0.1101, 0.6738], ["Se", "4e", 0.2494, 0.7019, 0.3216], ["O", "4e", 0.0762, 0.7023, 0.188], ["O", "4e", 0.1017, 0.0709, 0.7833], ["O", "4e", 0.1687, 0.6568, 0.4809], ["O", "4e", 0.2171, 0.2097, 0.5669], ["O", "4e", 0.3021, 0.0168, 0.5455], ["O", "4e", 0.3182, 0.6813, 0.8445], ["O", "4e", 0.3927, 0.6284, 0.251], ["O", "4e", 0.4225, 0.1219, 0.802]]}}, "values": {"formation_energy_eV_per_atom": -0.987, "energy_above_hull_meV_per_atom": 0, "cohesive_energy_eV_per_atom": 3.52, "band_gap_eV": 4.67, "gap_is_direct": false, "least_direct_gap_eV": 4.7, "density_g_per_cm3": 3.28, "volume_Å3_per_atom": 15.24, "magnetic_order": "none", "dimensions_of_bonding": 3, "is_polar": false, "nearest_neighbours_Å": {"H–O": 1.01, "Se–O": 1.6, "Cs–O": 3.11}, "neighbours": {"Cs": "11 O at 3.11 to 3.62 Å [1 more O at 3.98 Å]", "H1, H2 and H3": "1 O at 1.01 to 1.03 Å, facing 1 O at 1.51 to 1.63 Å (O–H···O 166 to 172°)", "Se1 and Se2": "4 O at 1.60 to 1.73 Å [SeO₄ tetrahedron, angles 103 to 121°]", "O1 and O5": "1 H at 1.01 Å, 1 Se at 1.73 Å and 1 Cs at 3.27 to 3.32 Å", "O2 and O3": "1 Se at 1.60 to 1.63 Å and 2 Cs at 3.12 to 3.45 Å", "O4": "1 Se at 1.60 Å and 1 Cs at 3.11 Å", "O6 and O7": "1 H at 1.51 to 1.60 Å (bonded to another atom), 1 Se at 1.63 Å and 1 Cs at 3.18 to 3.46 Å", "O8": "1 H at 1.03 Å, 1 Se at 1.72 Å and 2 Cs at 3.53 and 3.62 Å"}, "lowest_mixture_of_other_formulas": [{"formula": "CsHSeO4", "space_group": "P2_1/c", "share_of_atoms": 0.5, "formation_energy_eV_per_atom": -1.202, "structure_is_from": "the Materials Project"}, {"formula": "(H3O)HSeO4", "space_group": "Pbca", "share_of_atoms": 0.357, "formation_energy_eV_per_atom": -0.854, "structure_is_from": "the Materials Project"}, {"formula": "SeO2", "space_group": "P4_2/mbc", "share_of_atoms": 0.107, "formation_energy_eV_per_atom": -0.705, "structure_is_from": "the Materials Project"}, {"formula": "O2", "space_group": "C2/m", "share_of_atoms": 0.036, "formation_energy_eV_per_atom": -0.028, "structure_is_from": "the Materials Project"}], "energy_above_that_mixture_meV_per_atom": -5}, "measured": ["The calculation began from the structure of COD 1522052 (Troyanov et al., Kristallografiya 44, 607, 1999)."], "notes_on_the_results": {"notes": ["DFT reaches this structure both by itself and after a learned potential has taken the relaxation's first steps. No distortion of lower symmetry was looked for, except any that an order of spins or orbitals brings, so the crystal may be unstable against one.", "Learned potentials relaxed some other structures of this formula and put them higher, and DFT didn't calculate them, so one may still be lower.", "The relaxed crystal is itself among the listed phases, one from the Materials Project, and the Materials Project or the COD lists a sample in its space group.", "No moments survive from a start with parallel spins.", "The band gap is indirect, from a point near k = (0.07, 0.06, 0.35) to Γ. At their nearest, the two edges' k-points lie 0.27 Å⁻¹ apart. The least direct gap lies at Γ. Here k is in the reciprocal axes of the conventional cell."]}, "run_times": {"relaxation_and_ground_state": ["The learned potential PET-MAD, first guess at the structure, which DFT may not use (56 atoms): 25 s on 4 vCPUs (AMD EPYC).", "r²SCAN single point, 3 runs (56 atoms): from 20 s to 23 s (both of those: 12 k-points, spin-polarised) on 16 vCPUs (AMD EPYC), summing to 63 s.", "r²SCAN relaxation, 2 runs (56 atoms): 25 s (12 k-points, 7 steps) and 31 s (8 k-points, 11 steps) on 16 vCPUs (AMD EPYC).", "r²SCAN single point with band energies, 2 runs (56 atoms, 12 k-points): 17 s (bands at 15 k-points) and 38 s (bands at 63 k-points) on 16 vCPUs (AMD EPYC).", "Together these used 48 vCPU-minutes."]}}